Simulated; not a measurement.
{"material": "amorphous SiO₂/largely crystalline HfO₂ with an oxide layer of 50% Al and 50% Zr", "family": "dipole layers between amorphous silica and largely crystalline hafnia", "design": {"dopant": "Al", "codopant": "Zr", "share": 50}, "added_cations_1e14_per_cm2": {"Al": 3.63, "Zr": 3.63}, "method": "Learned potentials made this structure. NEP89 quenched the two films, and PET-MAD relaxed them, and then, with every mass set to 25 u, melted the middle of the stack at 5000 K, held it at 3200 K for 4.5 ps, cooled it to 1400 K in 9 ps and then to 100 K, and relaxed it. r²SCAN at 500 eV (PAW, Γ point, dipole correction) then relaxed it for up to 12 steps, towards 0.12 eV/Å. Atoms tagged 0 stayed where the potentials put them, and those tagged 2 moved as one body. The undoped stacks' and crystalline oxides' values were calculated beforehand in the DFT code, with the same PAW files. A threshold shift is the vacuum step of a blank, which is the same stack with a layer of HfO₂, less this stack's.", "check_against_measurements": "This method missed its check: for six elements, differences between mean shifts were 0.32 V off, where 0.25 was allowed and predicting no change gives 0.44. That supports a large change's direction, and not its size. The other quantities are unchecked. Measured with Al alone, in other stacks: +40 mV for each 10¹⁴/cm² (Suarez-Segovia et al., IEEE Electron Device Letters), and +0.12 V for 0.56 nm of its oxide (Zheng et al., IEEE Transactions on Electron Devices, 2022). No measured shift was compared for Zr.", "limits": "There is no silicon channel, gate metal or fixed charge, and the layer was put at the interface by hand. The potentials have no explicit long-range electrostatics. PET-MAD's energies favour large dipoles more than r²SCAN's do, so it probably exaggerates differences between layers. The slab's free faces can set its gap. The melt's height is fixed by an assumed volume for each oxide, which the added thickness mostly repeats.", "note": "This is one small glass. Its step scatters from glass to glass by 0.6 to 1.2 V, depending on the layer, so only the mean of many is a prediction. A state's shares are as the DFT code divides it among the atoms, and another division would give other shares.", "zero_of_the_shifts": "The blank only adds HfO₂ to HfO₂, which should shift nothing, yet its vacuum step lies 0.26 ± 0.05 V from that of the stack with no layer, for an unknown cause. So the zero of these shifts is unsure by about that much, and those from the blank were mostly more negative than the measured ones.", "threshold_shift_of_all_cells_V": {"mean": 0.092, "standard_error": 0.076, "cells": 128, "mean_from_the_stack_with_no_layer": 0.357}, "r2SCAN": {"vacuum_step_hafnia_less_silica_eV": -1.521, "slab_gap_eV": 4.097, "highest_filled_state_shares": {"Si": 0.0, "O": 0.95, "Hf": 0.05, "Al": 0.0, "Zr": 0.0}, "lowest_empty_state_shares": {"Si": 0.0, "O": 0.37, "Hf": 0.35, "Al": 0.01, "Zr": 0.26}, "threshold_shift_V": -0.084, "largest_force_left_eV_per_angstrom": 0.113, "dopants": {"Al": {"effective_coordination_number": 3.95, "oxygen_bond_angstrom": 1.776, "share_of_its_oxygens_on_Si": 0.2, "share_of_its_oxygens_on_Hf": 0.47}, "Zr": {"effective_coordination_number": 4.81, "oxygen_bond_angstrom": 2.062, "share_of_its_oxygens_on_Si": 0.12, "share_of_its_oxygens_on_Hf": 0.56}}, "Si_O_Si_bridges": 45, "oxygens_on_one_Si": 6, "O_O_bonds": 0}, "structure_from_the_learned_potentials": {"cell_angstrom": [10.5, 10.5, 29.0], "elements": "Si Si O O Si O O Si O Si Si Si O O O O Si Si O O O O Si O O O O O Si O Si O O O O O Si O Si O Si O O O O O O O O O Si O Si Si Si Si O Si O O O O O Si Si O O O O O O Si O Hf O Hf O O O O O O O O O Hf O Hf Hf O O O O O O Hf Hf O Hf Hf O O O O O O Hf Hf O Hf Hf Hf O O Hf O Hf O O Hf O Hf O O Hf Hf O Hf O O O O O O Hf O O O O Hf O Hf O O Al Al O Zr O Zr Al O O O O Zr Al O O O O O O O O Zr", "tags": "0110000100011010001011010101101001010110101110000001011100011110110101012221211111212112122112121111211222211121222122222222121122211122112211111111111111111111111111", "positions_angstrom": [[4.136, 7.156, 6.362], [7.444, 0.42, 11.546], [6.283, 3.761, 13.632], [8.192, 3.64, 8.681], [0.783, 10.255, 6.014], [3.46, 0.611, 9.047], [5.888, 6.121, 8.581], [4.065, 6.561, 11.622], [10.328, 5.417, 7.959], [1.398, 2.364, 6.508], [1.23, 7.497, 5.934], [7.005, 7.038, 12.696], [8.079, 9.641, 10.757], [1.045, 3.868, 6.084], [2.536, 2.895, 10.025], [9.166, 0.664, 8.88], [3.33, 0.616, 7.439], [4.938, 7.411, 8.978], [5.435, 6.576, 12.527], [4.761, 0.127, 6.9], [4.268, 2.323, 13.346], [7.769, 5.8, 13.521], [5.347, 4.935, 7.559], [3.267, 0.832, 11.588], [4.253, 4.158, 8.468], [2.161, 7.43, 19.873], [7.31, 9.97, 7.116], [1.08, 6.468, 10.104], [8.971, 8.265, 10.672], [4.71, 5.647, 6.243], [8.338, 3.139, 10.231], [0.608, 2.029, 7.889], [0.932, 1.259, 5.379], [1.034, 0.731, 10.127], [3.703, 7.352, 7.921], [3.809, 5.088, 10.977], [5.804, 9.42, 7.184], [4.955, 2.748, 10.79], [7.704, 4.24, 12.988], [8.168, 1.87, 6.734], [10.438, 1.575, 9.295], [9.794, 10.191, 6.611], [8.222, 0.499, 12.974], [5.846, 0.487, 11.941], [2.65, 7.238, 12.064], [0.265, 6.257, 5.49], [1.03, 7.616, 7.563], [5.348, 8.243, 6.116], [2.071, 10.156, 7.033], [5.714, 8.797, 8.688], [7.937, 3.423, 7.107], [9.931, 2.768, 10.277], [8.584, 0.428, 7.358], [2.549, 1.26, 10.215], [3.911, 3.774, 10.032], [1.056, 7.172, 11.598], [6.418, 3.913, 6.93], [10.377, 4.962, 6.397], [2.784, 7.264, 5.506], [4.491, 7.578, 10.462], [1.919, 9.123, 17.957], [7.832, 4.218, 11.347], [3.883, 4.981, 14.208], [0.256, 6.779, 8.728], [4.661, 1.596, 11.937], [7.922, 7.198, 11.355], [2.973, 2.084, 6.81], [9.412, 7.646, 9.206], [0.846, 8.879, 5.163], [0.422, 6.561, 12.929], [8.918, 4.305, 6.152], [4.771, 3.617, 14.191], [3.534, 0.306, 23.773], [10.154, 7.304, 22.309], [6.02, 2.055, 22.009], [0.326, 3.896, 18.178], [6.017, 5.554, 22.016], [4.281, 5.058, 17.933], [6.858, 5.478, 17.295], [9.318, 3.758, 16.516], [6.646, 10.11, 16.248], [0.52, 1.242, 13.536], [0.768, 9.053, 22.017], [4.524, 1.845, 18.007], [0.766, 5.555, 22.022], [0.698, 7.3, 18.512], [7.46, 0.364, 19.419], [2.241, 2.055, 23.401], [3.405, 9.05, 19.699], [8.782, 3.803, 23.778], [8.743, 2.06, 21.813], [2.158, 0.226, 19.92], [9.885, 0.285, 20.176], [3.496, 2.062, 21.817], [4.425, 9.451, 17.952], [10.153, 3.804, 22.306], [3.455, 1.87, 19.803], [10.473, 8.442, 11.366], [2.938, 2.042, 16.622], [6.043, 0.176, 18.012], [6.018, 9.054, 22.014], [9.926, 7.538, 20.111], [3.135, 0.235, 15.61], [3.494, 9.052, 21.82], [3.532, 3.804, 23.775], [8.74, 5.553, 21.821], [2.24, 5.553, 23.406], [0.653, 0.288, 18.522], [4.573, 3.237, 15.808], [8.584, 9.029, 19.628], [2.239, 9.053, 23.404], [8.484, 2.147, 19.794], [8.782, 0.307, 23.768], [8.781, 7.304, 23.779], [7.488, 9.053, 23.402], [9.853, 5.791, 17.974], [10.156, 0.305, 22.3], [6.341, 3.803, 23.827], [3.491, 5.553, 21.819], [7.49, 2.055, 23.398], [3.531, 7.303, 23.774], [4.906, 0.305, 22.303], [6.343, 0.306, 23.827], [1.091, 3.803, 23.833], [3.424, 5.694, 19.733], [7.488, 5.553, 23.404], [6.97, 8.425, 18.507], [5.956, 3.782, 18.061], [1.093, 0.305, 23.827], [1.091, 7.306, 23.837], [6.34, 7.305, 23.83], [7.036, 2.158, 17.312], [4.628, 7.311, 20.117], [1.62, 5.21, 18.955], [4.903, 3.804, 22.302], [8.742, 9.05, 21.819], [4.734, 0.294, 20.155], [9.926, 9.136, 18.105], [0.768, 2.056, 22.014], [4.903, 7.302, 22.303], [7.834, 7.586, 16.039], [8.834, 5.736, 16.266], [7.068, 3.512, 19.612], [4.344, 3.765, 20.098], [6.444, 7.309, 17.155], [8.677, 2.124, 16.638], [1.033, 1.013, 16.585], [3.338, 5.346, 16.159], [10.033, 3.532, 20.003], [3.285, 8.66, 16.37], [0.472, 7.549, 14.358], [9.988, 9.053, 14.606], [7.588, 1.762, 10.646], [1.948, 8.539, 14.735], [7.058, 8.424, 13.507], [7.978, 9.418, 14.934], [9.332, 1.656, 13.717], [9.66, 1.831, 18.109], [1.968, 3.849, 16.43], [8.969, 0.988, 15.356], [10.417, 6.439, 15.516], [8.844, 3.307, 13.594], [1.921, 2.325, 18.516], [2.256, 6.876, 16.866], [4.834, 7.322, 16.312], [1.041, 10.471, 14.864]]}, "structure_after_r2SCAN": {"cell_angstrom": [10.5, 10.5, 29.0], "elements": "Si Si O O Si O O Si O Si Si Si O O O O Si Si O O O O Si O O O O O Si O Si O O O O O Si O Si O Si O O O O O O O O O Si O Si Si Si Si O Si O O O O O Si Si O O O O O O Si O Hf O Hf O O O O O O O O O Hf O Hf Hf O O O O O O Hf Hf O Hf Hf O O O O O O Hf Hf O Hf Hf Hf O O Hf O Hf O O Hf O Hf O O Hf Hf O Hf O O O O O O Hf O O O O Hf O Hf O O Al Al O Zr O Zr Al O O O O Zr Al O O O O O O O O Zr", "tags": "0110000100011010001011010101101001010110101110000001011100011110110101012221211111212112122112121111211222211121222122222222121122211122112211111111111111111111111111", "positions_angstrom": [[4.136, 7.156, 6.362], [7.514, 0.351, 11.512], [6.499, 3.528, 13.731], [8.192, 3.64, 8.681], [0.783, 10.255, 6.014], [3.46, 0.611, 9.047], [5.888, 6.121, 8.581], [4.134, 6.492, 11.616], [10.328, 5.417, 7.959], [1.398, 2.364, 6.508], [1.23, 7.497, 5.934], [7.089, 6.889, 12.711], [8.136, 9.56, 10.738], [1.045, 3.868, 6.084], [2.554, 2.866, 10.055], [9.166, 0.664, 8.88], [3.33, 0.616, 7.439], [4.938, 7.411, 8.978], [5.514, 6.462, 12.509], [4.761, 0.127, 6.9], [4.435, 2.153, 13.332], [7.854, 5.647, 13.526], [5.347, 4.935, 7.559], [3.302, 0.77, 11.573], [4.253, 4.158, 8.468], [2.289, 7.094, 19.853], [7.31, 9.97, 7.116], [1.116, 6.423, 10.07], [9.025, 8.193, 10.708], [4.71, 5.647, 6.243], [8.372, 3.094, 10.214], [0.608, 2.029, 7.889], [0.932, 1.259, 5.379], [1.041, 0.698, 10.125], [3.703, 7.352, 7.921], [3.876, 5.025, 10.977], [5.804, 9.42, 7.184], [4.992, 2.673, 10.753], [7.855, 4.082, 13.009], [8.168, 1.87, 6.734], [10.457, 1.551, 9.287], [9.794, 10.191, 6.611], [8.305, 0.413, 12.923], [5.905, 0.369, 11.848], [2.702, 7.144, 12.046], [0.265, 6.257, 5.49], [1.03, 7.616, 7.563], [5.348, 8.243, 6.116], [2.071, 10.156, 7.033], [5.714, 8.797, 8.688], [7.937, 3.423, 7.107], [9.966, 2.753, 10.261], [8.584, 0.428, 7.358], [2.556, 1.231, 10.228], [3.943, 3.721, 10.026], [1.106, 7.062, 11.583], [6.418, 3.913, 6.93], [10.377, 4.962, 6.397], [2.784, 7.264, 5.506], [4.547, 7.542, 10.483], [2.056, 8.798, 17.939], [7.885, 4.132, 11.372], [4.092, 4.747, 14.253], [0.256, 6.779, 8.728], [4.732, 1.486, 11.876], [8.007, 7.1, 11.382], [2.973, 2.084, 6.81], [9.434, 7.627, 9.223], [0.846, 8.879, 5.163], [0.486, 6.375, 12.882], [8.918, 4.305, 6.152], [4.972, 3.383, 14.231], [3.646, -0.041, 23.751], [10.266, 6.957, 22.288], [6.132, 1.707, 21.988], [0.466, 3.566, 18.159], [6.13, 5.206, 21.995], [4.435, 4.743, 17.935], [7.013, 5.17, 17.263], [9.468, 3.446, 16.509], [6.787, 9.815, 16.271], [0.64, 1.024, 13.54], [0.881, 8.705, 21.995], [4.66, 1.516, 17.99], [0.879, 5.208, 22.001], [0.833, 6.976, 18.488], [7.6, 0.039, 19.418], [2.353, 1.708, 23.38], [3.529, 8.713, 19.674], [8.895, 3.456, 23.756], [8.856, 1.712, 21.792], [2.296, -0.102, 19.892], [10.026, -0.056, 20.153], [3.608, 1.714, 21.796], [4.551, 9.138, 17.939], [10.266, 3.457, 22.285], [3.587, 1.54, 19.782], [10.525, 8.345, 11.41], [3.092, 1.727, 16.602], [6.169, -0.139, 18.033], [6.131, 8.706, 21.992], [10.056, 7.204, 20.078], [3.298, -0.044, 15.573], [3.607, 8.705, 21.799], [3.644, 3.456, 23.754], [8.853, 5.206, 21.799], [2.352, 5.206, 23.384], [0.795, -0.044, 18.497], [4.758, 2.954, 15.828], [8.728, 8.705, 19.61], [2.352, 8.705, 23.383], [8.619, 1.817, 19.775], [8.895, -0.041, 23.746], [8.893, 6.957, 23.758], [7.601, 8.705, 23.38], [10.004, 5.472, 17.947], [10.269, -0.043, 22.279], [6.454, 3.456, 23.806], [3.604, 5.206, 21.798], [7.603, 1.708, 23.376], [3.643, 6.956, 23.753], [5.019, -0.043, 22.281], [6.456, -0.041, 23.806], [1.204, 3.455, 23.812], [3.557, 5.365, 19.721], [7.601, 5.205, 23.383], [7.111, 8.111, 18.492], [6.105, 3.476, 18.032], [1.206, -0.042, 23.806], [1.203, 6.959, 23.815], [6.453, 6.957, 23.808], [7.169, 1.85, 17.296], [4.754, 6.979, 20.089], [1.772, 4.879, 18.906], [5.015, 3.456, 22.28], [8.855, 8.703, 21.798], [4.867, -0.043, 20.136], [10.053, 8.818, 18.076], [0.881, 1.709, 21.992], [5.016, 6.955, 22.282], [8.002, 7.297, 16.039], [8.988, 5.429, 16.246], [7.205, 3.178, 19.587], [4.474, 3.426, 20.088], [6.601, 7.003, 17.134], [8.802, 1.827, 16.633], [1.18, 0.682, 16.563], [3.476, 5.039, 16.174], [10.171, 3.195, 19.976], [3.439, 8.361, 16.339], [0.603, 7.287, 14.357], [10.136, 8.801, 14.615], [7.636, 1.708, 10.629], [2.085, 8.256, 14.718], [7.137, 8.26, 13.547], [8.126, 9.155, 14.978], [9.458, 1.481, 13.706], [9.793, 1.49, 18.082], [2.125, 3.518, 16.39], [9.083, 0.736, 15.317], [10.567, 6.146, 15.494], [9.041, 3.169, 13.569], [2.058, 2.006, 18.495], [2.417, 6.584, 16.84], [4.994, 7.034, 16.303], [1.196, 10.207, 14.81]]}, "run_times": ["melt and quench of 2 cells with the learned potential PET-MAD, 64 runs (166 atoms): 2,160 to 4,729 s each on 4 vCPUs (Intel Xeon).", "r²SCAN relaxation, 128 runs (166 atoms): 83 to 837 s each on 16 vCPUs (AMD EPYC, Intel Xeon).", "HSE06 single point, 4 runs (166 atoms): 379 to 714 s each on 16 vCPUs (AMD EPYC, Intel Xeon)."]}